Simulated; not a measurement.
{"formula": "K2ThP2", "space_group": "P-3m1", "property": "spin–orbit splittings at the band edges", "method": {"name": "r²SCAN with spin–orbit coupling", "program": "dft", "known_error": "In our tests on 11 semiconductors with no atom heavier than tellurium, r²SCAN's split-off energies were typically 5% under the measured ones (in Carrier and Wei, arXiv:cond-mat/0403409), while its gaps are usually too narrow, and its spin splittings have had only one test against measurement (Sakano et al., arXiv:1205.3005)."}, "notes": ["The bands, and so the gap, were made self-consistent with spin–orbit coupling, with no atom moved.", "The crystal has an inversion, which with time reversal keeps every level twofold, so no band's spins are split.", "The remaining notes are on the crystal's structure and ground state.", "The gap in r²SCAN+rVV10 is typically 20 to 30% too narrow, by our tests."], "caution": "The crystal's structure or ground state is in some doubt; see the notes after the results.", "values": {"r²SCAN_gap_without_the_coupling_eV": 1.46, "r²SCAN_gap_with_the_coupling_eV": 1.42, "valence_top_at": "A", "conduction_bottom_at": "M", "valence_spin_splitting_meV": 0, "valence_spin_splitting_coefficient_α_eV_Å": 0, "conduction_spin_splitting_meV": 0, "conduction_spin_splitting_coefficient_α_eV_Å": 0}, "structure": {"cell": {"a": 4.479, "c": 8.462}, "sites": [["K", "2d", "1/3", "2/3", 0.3744], ["Th", "1a", 0, 0, 0], ["P", "2d", "1/3", "2/3", 0.8259]], "relaxed_in": "r²SCAN+rVV10", "starting_structure": "a calculated one from the Alexandria database"}, "ground_state": {"method": "r²SCAN+rVV10", "program": "dft", "energy_above_hull_meV_per_atom": 61, "magnetic_order": "none"}, "notes_on_the_results": {"notes": ["Without the coupling, neither edge is a threefold level that lies clear of the other bands, so no split-off energy is given.", "The remaining notes are on the crystal's structure and ground state.", "The crystal's relaxation moved far from the starting structure."]}, "run_times": {"this_property": ["r²SCAN single point, 2 runs (5 atoms): 6 s (375 k-points) and 8 s (75 k-points) on 4 vCPUs (Intel Xeon).", "r²SCAN single point with band energies, 3 runs (5 atoms, 75 k-points): from 7 s (bands at 78 k-points) to 11 s (bands at 71 k-points) on 4 vCPUs (Intel Xeon), summing to 25 s.", "r²SCAN+SOC single point with band energies (5 atoms, 75 k-points, with a search for the band edges over many further k-points): 6 s on 16 vCPUs (Intel Xeon).", "Together these used 4.2 vCPU-minutes."]}}